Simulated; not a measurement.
{"formula": "RbAg(NO3)2", "space_group": "P2_1/c", "property": "phonon spectrum", "method": {"name": "harmonic phonons by finite displacements in r²SCAN", "program": "The DFT code for the forces and phonopy 4.13 for the interpolation, with our own scripts for the force constants and sums", "known_error": "In our tests of r²SCAN on insulators without moments, the highest optical frequency at Γ, without any longitudinal shift, was typically 1.3% from the measured one (91 crystals) and the entropy at 298 K 1.2% (62), with nine in ten within about 6 and 4%, but one soft polar mode was 30% too low."}, "notes": ["The force constants are from frozen waves at 8 distinct wavevectors, on a superlattice that is at least 10 Å across.", "The LO–TO splitting is from Born charges and ε∞ found by perturbation theory with r²SCAN.", "The optical frequencies at Γ are without the shift of the longitudinal modes.", "The sums over the modes are given whether or not the crystal survives to each temperature, and leave out anharmonicity and thermal expansion.", "An instability between the calculated wavevectors could be missed, as could a weak one to a uniform strain.", "The Debye temperature is that of a Debye spectrum with the same mean frequency, and can lie far from the usual one, which rests on the sound waves.", "The dispersion's lines are in the reciprocal axes of the conventional cell, and run from Γ up to the wave that doubles the primitive cell. A point with * is interpolated, which is least sure for the lowest branches, and can make a real mode imaginary. At ζ = 0 the longitudinal modes have their shift for that direction. Only the lowest and the highest modes are listed, and … stands for the rest.", "Wavevectors q are in the reciprocal axes of the conventional cell.", "The remaining notes are on the crystal's structure and ground state.", "r²SCAN puts Cu's and Ag's filled d levels too high, so such a compound's gap is typically 0.8 to 1.5 eV too narrow, and can close."], "values": {"has_imaginary_modes": false, "highest_frequency_cm-1": 1490, "optical_frequencies_at_gamma_cm-1": [32, 35, 35, 40, 41, 46, 47, 48, 49, 52, 52, 54, 59, 67, 68, 69, 73, 74, 76, 76, 76, 80, 82, 85, 91, 93, 94, 96, 97, 100, 104, 106, 106, 106, 110, 112, 117, 118, 120, 121, 125, 129, 132, 135, 140, 147, 147, 149, 154, 155, 161, 162, 166, 170, 173, 173, 174, 174, 183, 185, 187, 189, 190, 194, 200, 206, 209, 213, 214, 707, 707, 708, 708, 721, 721, 722, 722, 730, 730, 731, 731, 732, 732, 733, 733, 805, 806, 809, 810, 810, 811, 812, 812, 1063, 1064, 1064, 1064, 1065, 1066, 1066, 1066, 1302, 1302, 1312, 1314, 1327, 1333, 1335, 1354, 1390, 1390, 1427, 1429, 1433, 1446, 1464, 1465], "highest_longitudinal_frequency_at_gamma_cm-1": 1490, "frequencies_at_zone_boundary_cm-1": {"q = (0, 0, 1/2)": [18, 18, 20, 20, 34, 34, 42, 42, 44, 44, 49, 49, 52, 52, 56, 56, 65, 65, 70, 70, 75, 75, 78, 78, 82, 82, 92, 92, 95, 95, 96, 96, 102, 102, 107, 107, 111, 111, 117, 117, 121, 121, 126, 126, 131, 131, 138, 138, 147, 147, 153, 153, 158, 158, 165, 165, 170, 170, 174, 174, 181, 181, 184, 184, 190, 190, 198, 198, 209, 209, 214, 214, 707, 707, 708, 708, 721, 721, 722, 722, 730, 730, 731, 731, 732, 732, 733, 733, 806, 806, 809, 809, 811, 811, 812, 812, 1063, 1063, 1064, 1064, 1065, 1065, 1066, 1066, 1302, 1302, 1314, 1314, 1330, 1330, 1355, 1355, 1390, 1390, 1431, 1431, 1446, 1446, 1466, 1466], "q = (1/2, 0, 0)": [25, 33, 34, 38, 38, 41, 43, 44, 44, 45, 48, 50, 53, 57, 58, 59, 64, 65, 65, 68, 68, 72, 77, 80, 82, 82, 82, 92, 94, 94, 97, 98, 99, 106, 107, 109, 111, 111, 113, 116, 120, 120, 123, 126, 128, 132, 133, 137, 141, 141, 157, 157, 158, 161, 161, 164, 165, 168, 172, 177, 180, 184, 185, 186, 191, 192, 196, 204, 209, 211, 215, 215, 707, 707, 708, 708, 721, 721, 722, 723, 730, 730, 731, 731, 732, 732, 733, 733, 805, 806, 808, 810, 810, 812, 812, 812, 1063, 1064, 1064, 1065, 1065, 1065, 1066, 1067, 1307, 1307, 1312, 1313, 1330, 1330, 1334, 1343, 1389, 1390, 1428, 1431, 1432, 1459, 1485, 1486], "q = (1/2, 0, 1/2)": [30, 30, 34, 34, 38, 38, 41, 41, 46, 46, 50, 50, 54, 54, 61, 61, 62, 62, 70, 70, 72, 72, 76, 76, 83, 83, 86, 86, 96, 96, 96, 96, 101, 101, 108, 108, 113, 113, 116, 116, 119, 119, 125, 125, 128, 128, 136, 136, 140, 140, 156, 156, 160, 160, 161, 161, 167, 167, 175, 175, 181, 181, 186, 186, 191, 191, 201, 201, 211, 211, 213, 213, 707, 707, 708, 708, 721, 721, 722, 722, 730, 730, 731, 731, 732, 732, 733, 733, 805, 805, 809, 809, 811, 811, 812, 812, 1064, 1064, 1064, 1064, 1065, 1065, 1066, 1066, 1307, 1307, 1312, 1312, 1328, 1328, 1340, 1340, 1390, 1390, 1429, 1429, 1443, 1443, 1486, 1486], "q = (1/2, 1/2, 0)": [38, 38, 43, 43, 46, 46, 49, 49, 55, 55, 58, 58, 62, 62, 67, 67, 70, 70, 72, 72, 76, 76, 80, 80, 82, 82, 84, 84, 91, 91, 93, 93, 99, 99, 100, 100, 109, 109, 123, 123, 127, 127, 132, 132, 135, 135, 138, 138, 147, 147, 152, 152, 157, 157, 162, 162, 170, 170, 176, 176, 183, 183, 184, 184, 195, 195, 200, 200, 202, 202, 205, 205, 707, 707, 707, 707, 722, 722, 722, 722, 729, 729, 729, 729, 733, 733, 733, 733, 806, 806, 808, 808, 810, 810, 812, 812, 1063, 1063, 1064, 1064, 1066, 1066, 1066, 1066, 1330, 1330, 1332, 1332, 1354, 1354, 1362, 1362, 1411, 1411, 1417, 1417, 1435, 1435, 1460, 1460], "q = (1/2, 1/2, 1/2)": [40, 40, 42, 42, 47, 47, 48, 48, 56, 56, 58, 58, 61, 61, 68, 68, 69, 69, 72, 72, 78, 78, 78, 78, 82, 82, 85, 85, 92, 92, 92, 92, 99, 99, 100, 100, 110, 110, 125, 125, 125, 125, 132, 132, 137, 137, 137, 137, 148, 148, 150, 150, 157, 157, 162, 162, 172, 172, 175, 175, 183, 183, 184, 184, 196, 196, 198, 198, 202, 202, 204, 204, 707, 707, 707, 707, 722, 722, 722, 722, 729, 729, 729, 729, 733, 733, 733, 733, 806, 806, 808, 808, 810, 810, 812, 812, 1063, 1063, 1064, 1064, 1066, 1066, 1066, 1066, 1330, 1330, 1332, 1332, 1354, 1354, 1362, 1362, 1412, 1412, 1414, 1414, 1435, 1435, 1460, 1460], "q = (0, 1/2, 0)": [42, 42, 43, 43, 47, 47, 48, 48, 55, 55, 58, 58, 60, 60, 63, 63, 68, 68, 72, 72, 74, 74, 79, 79, 82, 82, 86, 86, 86, 86, 95, 95, 101, 101, 102, 102, 109, 109, 128, 128, 129, 129, 131, 131, 134, 134, 139, 139, 147, 147, 150, 150, 157, 157, 162, 162, 166, 166, 176, 176, 184, 184, 185, 185, 195, 195, 201, 201, 202, 202, 206, 206, 707, 707, 707, 707, 722, 722, 722, 722, 729, 729, 729, 729, 733, 733, 733, 733, 805, 805, 809, 809, 810, 810, 812, 812, 1063, 1063, 1064, 1064, 1066, 1066, 1066, 1066, 1322, 1322, 1324, 1324, 1360, 1360, 1374, 1374, 1412, 1412, 1413, 1413, 1434, 1434, 1460, 1460], "q = (0, 1/2, 1/2)": [42, 42, 43, 43, 47, 47, 48, 48, 54, 54, 57, 57, 62, 62, 63, 63, 67, 67, 72, 72, 76, 76, 78, 78, 82, 82, 83, 83, 87, 87, 96, 96, 100, 100, 105, 105, 107, 107, 126, 126, 131, 131, 131, 131, 135, 135, 139, 139, 148, 148, 149, 149, 157, 157, 161, 161, 170, 170, 174, 174, 184, 184, 185, 185, 196, 196, 199, 199, 203, 203, 205, 205, 707, 707, 707, 707, 722, 722, 722, 722, 729, 729, 729, 729, 733, 733, 733, 733, 805, 805, 809, 809, 810, 810, 812, 812, 1063, 1063, 1064, 1064, 1066, 1066, 1066, 1066, 1323, 1323, 1324, 1324, 1361, 1361, 1373, 1373, 1412, 1412, 1413, 1413, 1434, 1434, 1460, 1460]}, "dispersion_cm-1": {"(ζ, 0, 0)": {"ζ = 0": [0, 0, 0, 32, 35, 35, 40, 42, 46, 47, 48, 52, 52, 54, 56, 59, 67, "…", 1433, 1446, 1457, 1465, 1485], "ζ = 1/4*": [15, 19, 32, 33, 37, 38, 42, 43, 43, 47, 48, 52, 54, 54, 55, "…", 1432, 1436, 1458, 1478, 1486], "ζ = 1/2": [25, 33, 34, 37, 38, 41, 43, 44, 44, 45, 48, 50, 53, 57, 58, "…", 1431, 1432, 1459, 1485, 1486]}, "(0, ζ, 0)": {"ζ = 0": [0, 0, 0, 32, 35, 35, 40, 41, 46, 47, 48, 49, 52, 52, 55, 59, 67, "…", 1429, 1433, 1446, 1464, 1476], "ζ = 1/4*": [26, 27, 35, 39, 40, 42, 44, 47, 48, 48, 52, 55, 57, 58, 62, "…", 1431, 1434, 1435, 1459, 1468], "ζ = 1/2": [42, 42, 43, 43, 47, 47, 48, 48, 55, 55, 58, 58, 60, 60, 63, 63, 68, 68, 72, 72, 74, 74, 79, 79, 82, 82, 86, 86, 86, 86, "…", 1374, 1374, 1412, 1412, 1413, 1413, 1434, 1434, 1460, 1460]}, "(0, 0, ζ)": {"ζ = 0": [0, 0, 0, 32, 35, 35, 40, 41, 46, 47, 48, 51, 52, 52, 54, 59, 67, "…", 1433, 1445, 1446, 1465, 1468], "ζ = 1/4*": [9, 10, 18, 27, 29, 39, 41, 44, 45, 47, 47, 48, 50, 53, 54, "…", 1432, 1446, 1446, 1466, 1467], "ζ = 1/2": [18, 18, 20, 20, 34, 34, 41, 41, 44, 44, 49, 49, 52, 52, 56, 56, 65, 65, 70, 70, 75, 75, 78, 78, 82, 82, 92, 92, 95, 95, "…", 1355, 1355, 1390, 1390, 1431, 1431, 1446, 1446, 1466, 1466]}}, "density_of_states": {"bin_width_cm-1": 100, "percent_of_modes": [27, 29, 4, 0, 0, 0, 0, 13, 7, 0, 7, 0, 0, 8, 6]}, "mean_frequency_cm-1": 474, "mean_frequency_by_element_cm-1": {"Rb": 79, "Ag": 73, "N": 923, "O": 458}, "debye_temperature_of_the_mean_frequency_K": 910, "widest_gap_cm-1": 487, "branch_groups": [{"branches": 72, "range_cm-1": [0, 219], "kinetic_energy_percent": {"O": 59, "Ag": 17, "Rb": 17}}, {"branches": 4, "range_cm-1": [706, 708], "kinetic_energy_percent": {"O": 94}}, {"branches": 12, "range_cm-1": [721, 734], "kinetic_energy_percent": {"O": 94}}, {"branches": 8, "range_cm-1": [805, 812], "kinetic_energy_percent": {"N": 77, "O": 23}}, {"branches": 8, "range_cm-1": [1062, 1067], "kinetic_energy_percent": {"O": 98}}, {"branches": 16, "range_cm-1": [1302, 1490], "kinetic_energy_percent": {"N": 71, "O": 29}}], "zero_point_energy_meV_per_atom": 88.2, "vibrational_free_energy_meV_per_atom": {"50 K": 87, "100 K": 83, "200 K": 66, "298 K": 42, "600 K": -64, "1000 K": -256}, "vibrational_entropy_J_per_K_mol_atoms": {"50 K": 4.7, "100 K": 11.3, "200 K": 20.5, "298 K": 26.8, "600 K": 40.1, "1000 K": 51.5}, "isochoric_heat_capacity_J_per_K_mol_atoms": {"50 K": 7.2, "100 K": 11.8, "200 K": 14.7, "298 K": 16.8, "600 K": 21.1, "1000 K": 23.2}, "isochoric_specific_heat_at_298_K_J_per_g_K": 0.53, "mean_on_site_force_constant_N_per_m": {"Rb": 36, "Ag": 51, "N": 911, "O": 365}, "rms_displacement_along_one_axis_at_298_K_Å": {"Rb": 0.157, "Ag": 0.175, "N": 0.154, "O": 0.185}, "rms_displacement_along_one_axis_at_0_K_Å": {"Rb": 0.054, "Ag": 0.054, "N": 0.062, "O": 0.079}, "rms_displacement_by_axis_at_298_K_Å": {"Rb": {"a": 0.153, "b": 0.154, "c": 0.166}, "Ag": {"a": 0.179, "b": 0.158, "c": 0.188}, "N": {"a": 0.158, "b": 0.148, "c": 0.157}, "O": {"a": 0.189, "b": 0.174, "c": 0.193}}}, "structure": {"cell": {"a": 8.239, "b": 5.036, "c": 14.102, "beta": 95.58}, "sites": [["Rb", "4e", 0.2358, 0.0475, 0.4385], ["Ag", "4e", 0.3032, 0.5739, 0.2225], ["N", "4e", 0.0639, 0.1318, 0.1687], ["N", "4e", 0.4385, 0.0354, 0.1047], ["O", "4e", 0.0693, 0.519, 0.3516], ["O", "4e", 0.0889, 0.1439, 0.6317], ["O", "4e", 0.1733, 0.0305, 0.225], ["O", "4e", 0.3311, 0.5424, 0.5432], ["O", "4e", 0.4763, 0.225, 0.6124], ["O", "4e", 0.489, 0.132, 0.8382]], "relaxed_in": "r²SCAN", "starting_structure": "a measured one from the Crystallography Open Database"}, "ground_state": {"method": "r²SCAN", "program": "dft", "energy_above_hull_meV_per_atom": 0, "magnetic_order": "none"}, "notes_on_the_results": {"notes": ["The zone's boundary is listed only where a wave doubles the cell. The softest mode there has 36% of its kinetic energy on Ag, 30% on O and 26% on Rb, and moves the atoms mostly along a."]}, "run_times": {"this_property": ["r²SCAN single point, 273 runs: from 10 s (40 atoms, 32 k-points) to 1.9 min (80 atoms, 16 k-points) on 16 vCPUs, summing to 3.0 h.", "r²SCAN DFPT permittivity and Born charges with their ground state (40 atoms, 30 k-points, further k-points of its own for the field's response): 23 s on 16 vCPUs (AMD EPYC).", "phonopy, phonon spectrum and thermal properties from given force constants (40 atoms): 11 s on 4 vCPUs (AMD EPYC).", "phonopy, phonon density of states from given force constants (40 atoms): 4 s on 4 vCPUs (AMD EPYC).", "phonopy, phonon dispersion from given force constants (40 atoms): 2 s on 4 vCPUs (AMD EPYC).", "Together these used 49 vCPU-hours."]}}